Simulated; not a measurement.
{"formula": "TlDySe2", "space_group": "R-3m", "property": "point defect", "of": {"defect": "interstitial Se"}, "method": {"name": "r²SCAN+rVV10 supercell at one k-point, searched from several starting structures in PBEsol, corrected for its size, and set against HSE06's band edges", "program": "VASP 6.6.1, with our DFT code for the band edges and the permittivity, and pydefect 0.10.1 for the correction", "known_error": "This sort of defect wasn't checked systematically, but donors' levels deeper than 0.1 eV were 0.4 eV from measured ones on average, and anion vacancies' 0.6 eV, and localised holes were up to 0.8 eV too deep; formation energies were 0.5 eV off for Schottky and Frenkel pairs, nearly all in halides, and a like calculation of neutral oxygen vacancies was 0.8 eV off."}, "notes": ["Charges from 0 to −2 were calculated, in a supercell of 48 atoms whose images lie 11.5 Å apart. There, at one mean-value k-point, away from Γ, VASP relaxed nine defect structures with PBEsol, and then, with r²SCAN+rVV10, the best at each charge that the defect held. A relaxation stops, often at its first step in the second functional, once it is predicted to gain under 4 meV more in the first or 8 meV in the second, and that gain is counted. One that runs out of steps may have up to 50 meV left. The size correction (after Kumagai and Oba) uses a static permittivity of 19 to 25 by axis.", "The remaining notes are on the crystal's structure and ground state.", "Dy is calculated as trivalent, with its 4f electrons held in the core, so their moment and levels are left out. Its PAW file is pslibrary's, regenerated with an added f projector that was set by agreement with VASP.", "The gap in r²SCAN+rVV10 is typically 20 to 30% too narrow, by our tests.", "The ground state's values with spin–orbit coupling are our DFT code's without it, plus the changes that VASP finds in r²SCAN, since our DFT code can't add it with our PAW files that hold 4f electrons in the core."], "caution": "Some of these results are doubtful; see the notes after them.", "values": {"host_band_gap_eV": 1.7, "stable_charges": [0, -1, -2], "further_charges_may_be_stable": true, "transition_levels": [{"charges": "0/-1", "above_valence_band_eV": 0.6, "below_conduction_band_eV": 1.1}, {"charges": "-1/-2", "above_valence_band_eV": 0.79, "below_conduction_band_eV": 0.91, "kind": "hole localised at the defect"}], "formation_energy_with_fermi_level_at_valence_band_top_eV": {"0": 1.75, "-1": 2.35, "-2": 3.14}, "formation_energy_with_fermi_level_in_mid_gap_eV": 1.44, "growth_for_these_energies": {"favours_the_defect": "most", "chemical_potentials_from_elements_at_0_K_eV": {"Se": 0.0}, "in_equilibrium_with": ["elemental Se"]}, "opposite_growth": {"chemical_potentials_from_elements_at_0_K_eV": {"Se": -1.87}, "in_equilibrium_with": ["elemental Tl", "solid Dy₂Se₃ from the Materials Project"], "adds_to_formation_energy_eV": 1.87}, "unpaired_electrons": {"0": 0, "-1": 1, "-2": 0}}, "structure": {"cell": {"a": 4.127, "c": 23.085}, "sites": [["Tl", "3a", 0, 0, 0], ["Dy", "3b", 0, 0, 0.5], ["Se", "6c", 0, 0, 0.2353]], "relaxed_in": "r²SCAN+rVV10", "starting_structure": "a calculated one from the Materials Project"}, "ground_state": {"method": "r²SCAN+rVV10", "program": "our DFT code", "energy_above_hull_meV_per_atom": 0, "magnetic_order_without_4f_moments": "none"}, "notes_on_the_results": {"notes": ["Aligned by the mean electrostatic potential, HSE06's valence-band top lies 0.10 eV below r²SCAN+rVV10's, and its conduction-band bottom 0.16 eV above r²SCAN+rVV10's, whose gap is 1.44 eV with the supercell's settings. These values leave out spin–orbit coupling, which narrows the ground state's gap by 0.09 eV. The 4f electrons of Dy are held in the core, so any band edge, level or trapping that they would bring is left out. Unless it is said below, a deep level stays put while those edges move, so its depth changes by that edge's shift.", "At the level (−1/−2) the hole is localised on a pair of Se that were 3.19 Å apart. Its energy is taken from the orbital that it empties, in the distorted cell with that orbital filled, since r²SCAN would spread it out, and moves with the valence-band top from r²SCAN to HSE06. In our tests holes that spread this far over their neighbours came out 0.2 to 0.3 eV too deep in a cell of the usual size.", "At a charge of −2, it has 3 Tl at 2.80 Å, 1 Dy at 2.84 Å and 4 Se at 3.19 to 3.22 Å. At a charge of 0, it has 1 Se at 2.37 Å and 1 Dy at 2.73 Å, and one Se atom has moved 1.2 Å away from it. At a charge of −1 the defect has the localised hole. It is shared by two Se, which close from 3.19 to 2.72 Å and hold 31% and 21% of its orbital.", "The following capture's numbers are only for information, and aren't settled, since the carrier is loosely trapped, and in GaN such a one's emission came out 0.8 eV too low. At a charge of −1 the defect can capture an electron from the conduction-band bottom, which frees 0.91 eV. The atoms then move, by 11.1 amu^½ Å in mass-weighted distance, and give 0.52 eV to phonons, so the emission peaks at 0.39 eV. Of that relaxation, 0.09 eV is the correction for the cell's size, mostly for the ions' polarisation beyond it. The motion and its forces are only those within the cell. By the forces that set off that motion, the phonons' mean energy is 20 meV, and so the Huang–Rhys factor is 26. That makes the band 0.24 eV wide at half its height in the cold, and 0.40 eV at 300 K. The two states' parabolas cross 0.07 eV up, which is the classical barrier to capture without light. Any error in HSE06's gap passes into these energies.", "No run was made at a positive charge, since the search stops where PBEsol shows no level of the defect's own for more holes, so such a state isn't ruled out.", "With the Fermi level less than 0.13 eV below the conduction-band bottom its energy is below zero, so it would form until it had pushed the Fermi level back.", "The charge −1 is stable by only 0.09 eV, which is within this method's error, so it may not be stable at all. Only its likeliest places were calculated, so a lower one may have been missed. Only the nearest neighbours are listed, so longer bonds may be left out."]}, "run_times": {"this_property": ["Our DFT code, r²SCAN single point, 2 runs (4 atoms): 5 s (100 k-points) and 6 s (392 k-points) on 4 vCPUs (AMD EPYC).", "Our DFT code, r²SCAN single point with band energies, 4 runs (4 atoms): from 5 s (100 k-points, bands at 26 k-points) to 7 s (196 k-points, bands at 4 k-points) on 4 vCPUs, summing to 23 s.", "Our DFT code, HSE06 single point with band energies (4 atoms, 196 k-points, bands at 3 k-points): 51 s on 16 vCPUs (Intel Xeon).", "Our DFT code, r²SCAN DFPT Γ-point phonons, permittivity and Born charges with their ground state (4 atoms, 196 k-points, 256-point k-mesh for the field's response in a reduced basis, 2,376-point k-mesh for the sum of the electric susceptibility): 2.6 min on 16 vCPUs (Intel Xeon).", "pydefect, finite-size charge corrections, 13 runs: 2 s each on 4 vCPUs, summing to 26 s.", "Its runs, timed or not, include those on the perfect crystal, and any on an element, but not those behind its hull of competing phases."]}}